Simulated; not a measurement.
{"formula": "Rb3Cd2FeCl9", "space_group": "C2/m", "property": "orbital make-up of the electronic states", "method": {"name": "r²SCAN+U+rVV10 (U = 2.5 eV on Fe), with Löwdin's projections of the states", "program": "our DFT code", "known_error": "In our tests on eleven compounds of Cr to Ni, VASP's U, which acts on other orbitals than our DFT code's, gave the d states 1 to 9 points more of the valence edge, in one made the lowest empty state another band's, and moved the d states' centre up by up to 0.4 eV and the anion's p down by up to 0.6 in the five where those were compared, while another choice of orbitals often changes a share by 10 to 60% of itself."}, "notes": ["Our DFT code projects the states on free atoms' orbitals, made orthogonal by Löwdin's method, and our own script averages over energy, so counts and shares are approximate.", "A shell's centre is the mean energy of the middle 80% of its filled states, over all its element's atoms, and its marks are the means around their 10% and 90% points. Its count includes its share of the bonds, so a formally empty shell has one too.", "In our tests against measurement (in arXiv:1505.05245 and arXiv:2007.11150), r²SCAN put the d states of Zn and Cd 1.6 to 3.2 eV too high.", "Energies are from the valence-band top, and states are counted down to −12 eV, or −17 for Rb 4p, Cd 4d and Cl 3p. A shell may have gaps between its marks, so its centre is a mean and needn't be a level. Weight in a distant band can pull a mark far out, and the centre too.", "The U lowers the filled states of the shell that it acts on and raises the empty ones, so these figures depend on its size.", "The shares of the highest filled and the lowest empty state are means over any states that are degenerate with them. Those within 0.3 eV can differ, since a flatter band nearby can outweigh that state.", "These states are calculated without spin–orbit coupling, which would split Rb 4p.", "The remaining notes are on the crystal's structure and ground state.", "In our tests on five chlorides and bromides, the gap in r²SCAN with a U was up to 1.5 eV too narrow.", "r²SCAN+U+rVV10 can choose the wrong magnetic order, or give one to a crystal that really has none.", "With a U, an order of the d orbitals can distort a crystal far more than it really does."], "caution": "Some of these results are doubtful; see the notes after them.", "structure": {"cell": {"a": 12.493, "b": 7.219, "c": 8.825, "beta": 90.19}, "sites": [["Rb", "2a", 0, 0, 0], ["Rb", "4i", 0.3318, 0, 0.6686], ["Cd", "4i", 0.334, 0, 0.1742], ["Fe", "2c", 0, 0, 0.5], ["Cl", "2b", 0, 0.5, 0], ["Cl", "4e", 0.25, 0.25, 0], ["Cl", "4i", 0.1693, 0, 0.3484], ["Cl", "8j", 0.0747, 0.2421, 0.6649]], "relaxed_in": "r²SCAN+U+rVV10 (U = 2.5 eV on Fe)", "starting_structure": "a calculated one from the Alexandria database"}, "values": {"filled_shells": {"Rb 4p": {"electrons_per_atom": 6.0, "centre_eV": -9.52, "lower_mark_eV": -9.6, "upper_mark_eV": -9.5}, "Cd 4d": {"electrons_per_atom": 10.0, "centre_eV": -7.54, "lower_mark_eV": -7.9, "upper_mark_eV": -6.9}, "Fe 3d": {"electrons_per_atom": 6.2, "centre_eV": -3.48, "lower_mark_eV": -5.2, "upper_mark_eV": -0.2}, "Cl 3p": {"electrons_per_atom": 5.7, "centre_eV": -2.18, "lower_mark_eV": -4.2, "upper_mark_eV": -1.2}}, "shares_within_0.3_eV_of_the_valence_band_top_percent": {"Fe 3d": 82, "Cl 3p": 17, "the rest": 1}, "shares_within_0.3_eV_of_the_conduction_band_bottom_percent": {"Cl 3p": 5, "the rest": 94}, "shares_of_the_highest_filled_state_percent": {"Fe 3d": 81, "Cl 3p": 18, "the rest": 1}, "shares_of_the_lowest_empty_state_percent": {"Cl 3p": 2, "the rest": 98}}, "ground_state": {"method": "r²SCAN+U+rVV10", "program": "our DFT code", "energy_above_hull_meV_per_atom": 21, "magnetic_order": "antiferromagnetic"}, "notes_on_the_results": {"notes": ["The highest energy at which Rb 4p holds most of the states is −9.47 eV, and the next band begins 1.50 eV above that.", "The rest of the states lies in shells that aren't named, such as most elements' outer s, or in no orbital, as between the atoms. At the conduction-band bottom it is so large that the named shells are a poor description. Most metals' empty p shells aren't projected on, so their neighbours' counts and shares take in part of that weight.", "The remaining notes are on the crystal's structure and ground state.", "The crystal's relaxation began in space group P-3m1 with 15 atoms in the primitive cell, and didn't keep that symmetry.", "The electrons with a U may settle in several states, and this is the lowest that a search found in this cell."]}, "run_times": {"this_property": ["Our DFT code, r²SCAN+U+rVV10 single point with density of states (30 atoms, 36 k-points, 324-point k-mesh for the density of states, spin-polarised): 6.2 min on 16 vCPUs (Intel Xeon)."]}}